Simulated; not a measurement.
{"formula": "BaCa3Br8", "space_group": "R-3m", "property": "relaxed structure and formation energy", "method": {"name": "r²SCAN+rVV10", "program": "dft", "known_error": "On layered crystals in our tests, it missed measured formation enthalpies by 0.08 eV per atom and volumes by 1.9% on average. Its competing phases and elements may have used any of our builds. Put on one zero, their energies agreed within 0.13 meV per atom in nine of ten, but about one magnetic run in fifty ended in another state."}, "notes": ["A learned potential took the relaxation's first steps, and DFT finished it. No distortion of lower symmetry was looked for, except any that an order of spins or orbitals brings, so the crystal may be unstable against one.", "The hull is built from a list of measured and predicted phases of these elements, in the same method. Most of those were relaxed by a learned potential and then loosely by DFT, which in a few left the potential's cell as it was.", "A label such as Br1 counts that element's sites, in the structure's order.", "The formation energy is relative to bcc Ba, fcc Ca and solid Br₂.", "Our list of phases has no other structure of this formula, so none was compared.", "The gap of a halide in r²SCAN+rVV10 is typically 25 to 35% too narrow, by our tests."], "values": {"formation_energy_eV_per_atom": -2.308, "energy_above_hull_meV_per_atom": 55, "cohesive_energy_eV_per_atom": 4.04, "band_gap_eV": 4.74, "gap_is_direct": true, "least_direct_gap_eV": 4.74, "density_g_per_cm3": 3.61, "volume_Å3_per_atom": 34.34, "magnetic_order": "none", "dimensions_of_bonding": 2, "is_polar": false, "nearest_neighbours_Å": {"Ca–Br": 2.89, "Ba–Br": 3.17}, "neighbours": {"Ba": "6 Br at 3.17 Å [BaBr₆ octahedron, angles 81 to 99°]", "Ca": "6 Br (4 at 2.89 and 2 at 2.99 Å) [CaBr₆ octahedron, angles 82 to 98°]", "Br1": "3 Ca at 2.99 Å", "Br2": "2 Ca at 2.89 Å and 1 Ba at 3.17 Å"}, "lowest_mixture_of_other_formulas": [{"formula": "CaBr2", "space_group": "R-3m", "share_of_atoms": 0.75, "formation_energy_eV_per_atom": -2.298, "structure_is_from": "Alexandria"}, {"formula": "BaBr2", "space_group": "Pnma", "share_of_atoms": 0.25, "formation_energy_eV_per_atom": -2.556, "structure_is_from": "the Materials Project"}], "energy_above_that_mixture_meV_per_atom": 55}, "structure": {"cell": {"a": 8.888, "c": 18.069}, "sites": [["Ba", "3a", 0, 0, 0], ["Ca", "9e", 0.5, 0, 0], ["Br", "6c", 0, 0, 0.248], ["Br", "18h", 0.1526, 0.8474, 0.5829]], "relaxed_in": "r²SCAN+rVV10", "before_relaxation": {"source": "a calculated one from the Alexandria database", "space_group": "R-3m", "cell": {"a": 8.965, "c": 20.177}, "sites": [["Ba", "3a", 0, 0, 0], ["Ca", "9e", 0.5, 0, 0], ["Br", "6c", 0, 0, 0.2577], ["Br", "18h", 0.1528, 0.8472, 0.5896]]}}, "notes_on_the_results": {"notes": ["Through its 6 Br, Ba shares edges with 6 Ca. Through its 6 Br, Ca shares edges with 2 Ba and 4 Ca.", "The strongest bonds, judged by their lengths, form layers, and the shortest contact between those is Br–Br at 3.81 Å.", "The CaBr₂ in the mixture lies 7 meV per atom below a measured form, which is in space group Pnnm (COD 4031227).", "No moments survive from a start with parallel spins.", "The band gap is direct, at Γ."]}, "run_times": {"relaxation_and_ground_state": ["The learned potential PET-MAD, first guess at the structure, which DFT may not use (12 atoms): 9 s on 4 vCPUs (AMD EPYC).", "r²SCAN+rVV10 single point (12 atoms, 3×3×3 k-mesh, spin-polarised): 22 s on 4 vCPUs (Intel Xeon).", "r²SCAN+rVV10 relaxation (12 atoms, 3×3×3 k-mesh, 7 steps): 20 s on 4 vCPUs (Intel Xeon).", "r²SCAN+rVV10 relaxation (12 atoms, 98 k-points, 2 steps): 10 s on 16 vCPUs (Intel Xeon).", "r²SCAN+rVV10 single point with band energies (12 atoms, 3×3×3 k-mesh, bands at 42 k-points): 24 s on 16 vCPUs (Intel Xeon).", "r²SCAN+rVV10 single point with band energies (12 atoms, 3×3×3 k-mesh, bands at 3 k-points): 11 s on 4 vCPUs (Intel Xeon).", "Together these used 13 vCPU-minutes."]}}